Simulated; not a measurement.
{"formula": "Ca7Cu17O24", "space_group": "Pmm2", "property": "relaxed structure and formation energy", "method": {"name": "r²SCAN+U (U = 3 eV on Cu)", "program": "dft", "known_error": "On oxides, oxysalts and halides of mono- and divalent Cu in our tests, each left out of the fit of its elements' energies, it missed measured formation enthalpies by 0.02 eV per atom on average. Its competing phases and elements may have used any of our builds. Put on one zero, their energies agreed within 0.13 meV per atom in nine of ten, but about one magnetic run in fifty ended in another state."}, "notes": ["The hull is built from a list of measured and predicted phases of these elements, in the same method. Most of those were relaxed by a learned potential and then loosely by DFT, which in a few left the potential's cell as it was.", "The energies of the metals with a U, and of O₂, F₂ and Cl₂, each have a shift that is fitted to measured formation enthalpies.", "A label such as Ca1 counts that element's sites, in the structure's order.", "The formation energy is relative to fcc Ca, Cu's fitted energy and O₂'s fitted energy.", "Our list of phases has no other structure of this formula, so none was compared.", "The relaxed crystal is itself among the listed phases, one from the Materials Project.", "In our tests on ten oxides and oxychlorides of divalent Cu, the gap in r²SCAN with a U missed measured ones by 0.4 eV on average, and was from 1.0 too narrow to 0.4 too wide.", "r²SCAN+U can choose the wrong magnetic order, or give one to a crystal that really has none."], "caution": "Some of these results are doubtful; see the notes after them.", "values": {"formation_energy_eV_per_atom": -1.509, "energy_above_hull_meV_per_atom": 39, "band_gap_eV": 1.52, "density_g_per_cm3": 5.13, "volume_Å3_per_atom": 11.77, "magnetic_order": "antiferromagnetic", "kind_of_order_is_decided_in_this_method": true, "net_moment_μB_per_formula_unit": 0.0, "dimensions_of_bonding": 3, "is_polar": true, "nearest_neighbours_Å": {"Cu–O": 1.88, "Ca–O": 2.2}, "neighbours": {"Ca1 and Ca2": "6 O at 2.20 to 2.49 Å", "Ca3": "6 O (2 at 2.22, 2 at 2.37 and 2 at 2.48 Å) [2 more O at 3.32 to 3.37 Å]", "Ca4": "6 O at 2.22 to 2.55 Å [2 more O at 3.19 to 3.23 Å]", "Cu1": "6 O (2 at 1.89, 2 at 2.24 and 2 at 2.36 Å, the nearest two 159° apart) [CuO₆ octahedron, uneven bonds, angles 79 to 98°]", "Cu2, Cu3, Cu4, Cu5 and Cu6": "4 O at 1.88 to 2.06 Å [CuO₄ square, angles 87 to 95°]", "O1, O2, O5 and O7": "2 Cu at 1.88 to 1.89 Å (123 to 134° apart) and 2 Ca at 2.20 to 2.23 Å", "O3, O8 and O10": "3 Cu at 1.90 to 2.06 Å and 2 Ca at 2.36 to 2.49 Å", "O4": "5 Cu (3 at 1.90 to 1.99 and 2 at 2.24 to 2.36 Å)", "O6": "3 Cu (1 at 1.89 and 2 at 1.93 Å) and 1 Ca at 2.24 Å", "O9": "3 Cu (1 at 1.92 and 2 at 2.01 Å) and 2 Ca at 2.38 and 2.55 Å"}, "shortest_distances_of_other_pairs_Å": {"Cu–Cu": 2.79, "Ca–Cu": 3.12, "Ca–Ca": 3.49}, "lowest_mixture_of_other_formulas": [{"formula": "CaCu3O4", "space_group": "Pm-3n", "share_of_atoms": 0.9, "formation_energy_eV_per_atom": -1.446, "structure_is_from": "the Materials Project"}, {"formula": "Ca2CuO3", "space_group": "Immm", "share_of_atoms": 0.1, "formation_energy_eV_per_atom": -2.476, "structure_is_from": "the Materials Project"}], "energy_above_that_mixture_meV_per_atom": 39}, "structure": {"cell": {"a": 9.999, "b": 16.209, "c": 3.486}, "sites": [["Ca", "1a", 0, 0, 0], ["Ca", "2g", 0, 0.2528, 0.0211], ["Ca", "2h", 0.5, 0.1273, 0.2859], ["Ca", "2h", 0.5, 0.3764, 0.3195], ["Cu", "1b", 0, 0.5, 0.1042], ["Cu", "2e", 0.3334, 0, 0.7949], ["Cu", "2f", 0.3259, 0.5, 0.8331], ["Cu", "4i", 0.1587, 0.3798, 0.5176], ["Cu", "4i", 0.1655, 0.1262, 0.5004], ["Cu", "4i", 0.3295, 0.2525, 0.7997], ["O", "1c", 0.5, 0, 0.0491], ["O", "1d", 0.5, 0.5, 0.0452], ["O", "2e", 0.1684, 0, 0.526], ["O", "2f", 0.1501, 0.5, 0.628], ["O", "2g", 0, 0.1253, 0.2419], ["O", "2g", 0, 0.3855, 0.2045], ["O", "2h", 0.5, 0.2535, 0.0345], ["O", "4i", 0.1629, 0.2532, 0.5323], ["O", "4i", 0.326, 0.3766, 0.7861], ["O", "4i", 0.3315, 0.1268, 0.7639]], "relaxed_in": "r²SCAN+U (U = 3 eV on Cu)", "before_relaxation": {"source": "a calculated one from the Materials Project", "space_group": "Pmm2", "cell": {"a": 9.897, "b": 16.437, "c": 3.641}, "sites": [["Ca", "1a", 0, 0, 0], ["Ca", "2g", 0, 0.253, 0.0134], ["Ca", "2h", 0.5, 0.1263, 0.2868], ["Ca", "2h", 0.5, 0.3752, 0.2949], ["Cu", "1b", 0, 0.5, 0.1072], ["Cu", "2e", 0.3349, 0, 0.7887], ["Cu", "2f", 0.3324, 0.5, 0.8034], ["Cu", "4i", 0.1602, 0.3792, 0.5001], ["Cu", "4i", 0.1642, 0.1262, 0.4992], ["Cu", "4i", 0.3323, 0.2519, 0.7881], ["O", "1c", 0.5, 0, 0.0459], ["O", "1d", 0.5, 0.5, 0.0513], ["O", "2e", 0.1678, 0, 0.5297], ["O", "2f", 0.1649, 0.5, 0.5599], ["O", "2g", 0, 0.1255, 0.2391], ["O", "2g", 0, 0.386, 0.2097], ["O", "2h", 0.5, 0.2514, 0.0344], ["O", "4i", 0.163, 0.2545, 0.5318], ["O", "4i", 0.3287, 0.378, 0.7596], ["O", "4i", 0.3309, 0.1259, 0.7575]]}}, "notes_on_the_results": {"notes": ["DFT reaches this structure both by itself and after a learned potential has taken the relaxation's first steps. No distortion of lower symmetry was looked for, except any that an order of spins or orbitals brings, so the crystal may be unstable against one.", "Through their 6 O, Ca1, Ca3 and Ca4 each share edges with 2 Ca and 4 Cu, and corners with 2 Ca (Ca–O–Ca 129 to 137°) and 8 Cu. Through its 6 O, Ca2 shares edges with 2 Ca and 4 Cu, and corners with 1 Ca (Ca–O–Ca 137°) and 9 Cu. Through its 4 to 6 O, each Cu shares edges with 0 to 2 Ca and 2 to 6 Cu, and corners with 2 to 4 Ca and 3 to 8 Cu (Cu–O–Cu 100 to 175°).", "Occupations of the d shells' natural orbitals, out of 1 for each spin, with U = 3 eV on Cu: Cu1, majority 1.00 × 3, 0.99, 0.98 and minority 1.00 × 3, 0.99, 0.32; Cu2, majority 1.00 × 3, 0.99, 0.97 and minority 1.00 × 3, 0.98, 0.42; Cu3, majority 1.00 × 3, 0.98, 0.97 and minority 1.00 × 3, 0.97, 0.43; Cu4, majority 1.00 × 3, 0.98 × 2 and minority 1.00 × 3, 0.98, 0.41. Other sites are left out.", "The electrons with a U may settle in several states, and this is the lowest that a search found in this cell.", "Whether the band gap is direct is left open, since the calculated cell, of 96 atoms, is nearly 8 copies of a smaller one, whose bands it folds together."]}, "run_times": {"relaxation_and_ground_state": ["The learned potential PET-MAD, first guess at the structure, which DFT may not use (48 atoms): 17 s on 4 vCPUs (Intel Xeon).", "r²SCAN+U single point, 3 runs (spin-polarised): from 42 s (48 atoms, 20 k-points) to 2.1 min (96 atoms, 20 k-points, light settings) on 16 vCPUs (AMD EPYC), summing to 4.9 min.", "r²SCAN+U single point, 4 runs (48 atoms, spin-polarised): from 97 s (20 k-points) to 4.7 min (40 k-points, light settings) on 4 vCPUs (Intel Xeon), summing to 14 min.", "r²SCAN+U single point, 2 runs (48 atoms, spin-polarised): 6 s (72 k-points) and 6 s (80 k-points) on one H100 GPU.", "r²SCAN+U search for the lowest filling of the orbitals, 3 runs (spin-polarised, light settings): from 91 s (96 atoms, 3 k-points) to 2.1 min (48 atoms, 6 k-points) on 16 vCPUs (AMD EPYC), summing to 5.5 min.", "r²SCAN+U relaxation (48 atoms, 72 k-points, spin-polarised, 7 steps): 4.0 min on 16 vCPUs (AMD EPYC).", "r²SCAN+U relaxation (48 atoms, 20 k-points, spin-polarised, 6 steps): 7 s on one H100 GPU.", "r²SCAN+U single point, 55 runs: from 24 s (48 atoms, 32 k-points, light settings) to 4.4 min (96 atoms, 45 k-points, spin-polarised) on 16 vCPUs, summing to 66 min.", "r²SCAN+U relaxation (96 atoms, 12 k-points, spin-polarised, 6 steps): 2.1 min on 16 vCPUs (AMD EPYC).", "r²SCAN+U single point with band energies, 3 runs (96 atoms, 45 k-points, spin-polarised): from 6.6 min (bands at 21 k-points) to 10 min (bands at 60 k-points) on 16 vCPUs (AMD EPYC), summing to 26 min.", "Together these used 30 vCPU-hours and 20 s of an H100."]}}